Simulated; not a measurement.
{"formula": "RbU(SO4)2", "space_group": "P6_3/mmc", "property": "relaxed structure and formation energy", "method": {"name": "r²SCAN+U (U = 1 eV on uranium)", "program": "dft", "known_error": "On oxides and halides of Ce and uranium in our tests, it missed measured formation enthalpies by 0.04 eV per atom on average."}, "notes": ["A learned potential took the relaxation's first steps, and DFT finished it. No distortion of lower symmetry was looked for, except any that an order of spins or orbitals brings, so the crystal may be unstable against one.", "The values with spin–orbit coupling rest on a further run, with no atom moved and the spins started along c. All the others leave it out.", "The hull is built from a list of measured and predicted phases of these elements, in the same method. Most of those were relaxed by a learned potential and then loosely by DFT, which in a few left the potential's cell as it was.", "The energies of the metals with a U, and of O₂, F₂ and Cl₂, each have a shift that is fitted to measured formation enthalpies.", "A label such as O1 counts that element's sites, in the structure's order.", "Our list of phases has no other structure of this formula, so none was compared.", "The moments on uranium are the spins alone, without the orbital moment, which opposes the spin and is usually as large or larger. The real moments on uranium, and their order, may be quite different, or they may vanish.", "Uranium has no stable isotope, so this crystal is radioactive.", "The formation energy isn't corrected for spin–orbit coupling.", "In our tests on UO₂, CeO₂ and CeF₃, the gap in r²SCAN+U was about 1 to 3 eV too narrow (against the measured gaps in Chen and Kaltsoyannis, J. Phys. Chem. C 126, 11426, 2022; Lukens et al., Chemical Science, 2023; and Itoh et al., Journal of Luminescence, 2009).", "r²SCAN+U can choose the wrong magnetic order, or give one to a crystal that really has none."], "caution": "Some of these results are doubtful; see the notes after them.", "values": {"formation_energy_eV_per_atom": -2.222, "energy_above_hull_meV_per_atom": 22, "band_gap_eV": 2.35, "gap_is_direct": false, "least_direct_gap_eV": 2.45, "density_g_per_cm3": 4.95, "volume_Å3_per_atom": 14.42, "magnetic_order": "ferromagnetic", "kind_of_order_is_decided_in_this_method": false, "net_moment_μB_per_formula_unit": 3.0, "band_gap_with_spin_orbit_eV": 2.33, "dimensions_of_bonding": 3, "is_polar": false, "nearest_neighbours_Å": {"S–O": 1.48, "U–O": 2.49, "Rb–O": 3.15}, "neighbours": {"Rb": "14 O (12 at 3.15 and 2 at 3.35 Å)", "U": "12 O (6 at 2.49 and 6 at 3.09 Å)", "S": "4 O (3 at 1.48 and 1 at 1.49 Å)", "O1": "1 S at 1.49 Å, 3 U at 3.09 Å and 1 Rb at 3.35 Å", "O2": "1 S at 1.48 Å, 1 U at 2.49 Å and 2 Rb at 3.15 Å"}, "shortest_distances_of_other_pairs_Å": {"U–S": 3.36}, "lowest_mixture_of_other_formulas": [{"formula": "Rb2(UO2)2(SO4)3", "space_group": "P-42_1m", "share_of_atoms": 0.958, "formation_energy_eV_per_atom": -2.341, "structure_is_by_analogy": true}, {"formula": "S", "share_of_atoms": 0.042}], "energy_above_that_mixture_meV_per_atom": 22}, "measured": ["The calculation began from the structure of COD 4340112 (doi:10.1021/ic500771t).", "Measured: volume 14.59 Å³/atom (296 K, diffraction)."], "structure": {"cell": {"a": 5.347, "c": 13.978}, "sites": [["Rb", "2c", "1/3", "2/3", 0.25], ["U", "2a", 0, 0, 0], ["S", "4f", "1/3", "2/3", 0.5958], ["O", "4f", "1/3", "2/3", 0.0107], ["O", "12k", 0.1825, 0.365, 0.6308]], "relaxed_in": "r²SCAN+U (U = 1 eV on uranium)", "before_relaxation": {"source": "a measured one from the Crystallography Open Database", "space_group": "P6_3/mmc", "cell": {"a": 5.377, "c": 13.987}, "sites": [["Rb", "2c", "1/3", "2/3", 0.25], ["U", "2a", 0, 0, 0], ["S", "4f", "1/3", "2/3", 0.5951], ["O", "4f", "1/3", "2/3", 0.009], ["O", "12k", 0.1865, 0.373, 0.6291]]}}, "notes_on_the_results": {"notes": ["Another state ties with parallel spins, which are shown by convention.", "The lowest orders that were compared lie within 1 meV per magnetic atom of each other, so in this method the crystal would order only below about 10 K, if at all, unless other pairs of spins couple more strongly.", "Through its 12 O, U shares edges with 6 U and 6 S. Through its 4 O, S shares edges with 3 U. That count leaves out Rb.", "The formation energy is relative to bcc Rb, uranium's fitted energy, orthorhombic S₈ and O₂'s fitted energy.", "The magnetic order is undecided, since the lowest states are too close to rank with confidence.", "Occupations of the f shells' natural orbitals, out of 1 for each spin, with U = 1 eV on uranium: U, majority 1.00 × 3, 0.05 × 2, 0.02, 0.01 and minority 0.04 × 2, 0.02, 0.01 × 4. These 5f orbitals are found without spin–orbit coupling, which would mix them, so the real states are combinations of them.", "The electrons with a U may settle in several states, and this is the lowest that a search found in this cell.", "The band gap is indirect, from M to Γ. Both edges of the gap belong to the majority spin. The least direct gap within one spin lies at M.", "The search for the ground state also went on from the structure and moments of another calculation of this crystal, which had ended lower than its usual starts, and whose times aren't counted here."]}, "run_times": {"relaxation_and_ground_state": ["The learned potential PET-OMat, first guess at the structure, which DFT may not use (24 atoms): 11 s on 4 vCPUs (AMD EPYC).", "r²SCAN+U single point, 7 runs: from 24 s (24 atoms, 32 k-points, spin-polarised, light settings) to 62 s (24 atoms, 32 k-points, light settings) on 4 vCPUs (AMD EPYC), summing to 4.7 min.", "r²SCAN+U single point, 12 runs (spin-polarised): from 9 s (24 atoms, 32 k-points, light settings) to 2.5 min (48 atoms, 60 k-points) on 16 vCPUs, summing to 9.2 min.", "r²SCAN+U search for the lowest filling of the orbitals, 2 runs (24 atoms, 9 k-points, spin-polarised, light settings): 13 to 17 s each on 4 vCPUs (AMD EPYC).", "r²SCAN+U search for the lowest filling of the orbitals (24 atoms, 18 k-points, spin-polarised, light settings): 11 s on 16 vCPUs (Intel Xeon).", "r²SCAN+U relaxation, 3 runs (spin-polarised): from 64 s (24 atoms, 50 k-points, 7 steps) to 2.8 min (48 atoms, 15 k-points, 2 steps) on 16 vCPUs, summing to 5.2 min.", "r²SCAN+U single point with band energies, 3 runs (24 atoms, spin-polarised): from 22 s (32 k-points, bands at 8 k-points) to 34 s (147 k-points, bands at 39 k-points) on 16 vCPUs (Intel Xeon), summing to 85 s.", "r²SCAN+U+SOC single point with band energies (24 atoms, 32 k-points, bands at 8 k-points): 2.5 min on 16 vCPUs (Intel Xeon).", "Together these used 5.3 vCPU-hours."]}}